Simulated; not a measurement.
{"formula": "Sc5Pd6Cu", "space_group": "Immm", "property": "electric field gradients and quadrupole couplings", "method": {"name": "r²SCAN", "program": "our DFT code", "known_error": "In our tests on 74 crystals, 83 quadrupole couplings of various elements lay typically 10% from the measured ones, and within 25% four times in five, though small ones can be far off."}, "notes": ["The gradients are for atoms at rest. Vzz is the tensor's principal value of largest size. A coupling is the size of eQVzz/h, for the isotope's tabulated quadrupole moment Q (Stone, IAEA, INDC(NDS)-0833, 2021). A site's number counts its element's sites in the structure's order."], "caution": "Some of these results are doubtful; see the notes after them.", "structure": {"cell": {"a": 4.565, "b": 6.598, "c": 13.581}, "sites": [["Sc", "2a", 0, 0, 0], ["Sc", "4i", 0, 0, 0.3491], ["Sc", "4j", 0.5, 0, 0.1726], ["Pd", "4h", 0, 0.2684, 0.5], ["Pd", "8l", 0, 0.2465, 0.1673], ["Cu", "2d", 0.5, 0, 0.5]], "relaxed_in": "r²SCAN", "starting_structure": "a calculated one from the Alexandria database"}, "values": {"sites": {"Sc1": {"Vzz_1e21_V_per_m2": -2.16, "asymmetry": 0.35, "isotope": "45Sc", "quadrupole_coupling_size_MHz": 11.5, "highest_NQR_line_MHz": 2.44}, "Sc2": {"Vzz_1e21_V_per_m2": 0.3, "asymmetry": 0.69, "isotope": "45Sc", "quadrupole_coupling_size_MHz": 1.61, "highest_NQR_line_MHz": 0.327}, "Sc3": {"Vzz_1e21_V_per_m2": 0.34, "asymmetry": 0.74, "isotope": "45Sc", "quadrupole_coupling_size_MHz": 1.8, "highest_NQR_line_MHz": 0.363}, "Pd1": {"Vzz_1e21_V_per_m2": 6.24, "asymmetry": 0.62, "isotope": "105Pd", "quadrupole_coupling_size_MHz": 99.6, "highest_NQR_line_MHz": 28.1}, "Pd2": {"Vzz_1e21_V_per_m2": -5.08, "asymmetry": 0.68, "isotope": "105Pd", "quadrupole_coupling_size_MHz": 81.1, "highest_NQR_line_MHz": 22.6}, "Cu": {"Vzz_1e21_V_per_m2": 1.11, "asymmetry": 0.84, "Vzz_axis": "along a", "isotope": "63Cu", "quadrupole_coupling_size_MHz": 5.88, "highest_NQR_line_MHz": 3.27}}}, "ground_state": {"method": "r²SCAN", "program": "our DFT code", "energy_above_hull_meV_per_atom": 45, "magnetic_order": "none"}, "notes_on_the_results": {"notes": ["By Löwdin's projections, Cu's d orbitals hold 9.78 electrons, and dxy + dx²−y² − (dxz + dyz)/2 − dz² is 0.00, with z along the axis of Vzz. These counts move charge from anions to cations, so they compare only between sites with like neighbours, and to about 0.03 electron. A positive imbalance makes Vzz more positive, but uneven p orbitals, which aren't counted, often outweigh it.", "The gradient at Pd1 and Pd2 is what is left of large parts that cancel. In our repeats of gradients over 0.3 × 10²¹ V/m² that passed our other checks, our DFT code's and VASP's sizes differed by over a quarter at 3 of 36 sites of Pd and 12 of 55 of Pt.", "At Sc1, Sc2, Sc3, Pd1 and Pd2, a coarser mesh of k-points may change the gradient by up to a quarter, or by 0.04 × 10²¹ V/m² where it is small.", "Where the asymmetry is near 1, Vzz's sign and axis say little."]}, "run_times": {"this_property": ["Our DFT code, r²SCAN single point with electric field gradients (12 atoms, 960 k-points): 19 s on 16 vCPUs (AMD EPYC).", "Our DFT code, r²SCAN single point with electric field gradients (12 atoms, 432 k-points): 35 s on 4 vCPUs (AMD EPYC).", "Our DFT code, r²SCAN single point (12 atoms, 480 k-points): 20 s on 16 vCPUs (AMD EPYC).", "Together these used 13 vCPU-minutes."]}}